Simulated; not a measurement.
{"conductor": "Ru (hcp)", "boundary": "(11-22)[1-100] symmetric tilt boundary", "disorientation_deg": 65, "series": ["The resistance of grain boundaries in Ru (hcp): symmetric tilt about [1-100]", "The resistance of grain boundaries in Ru (hcp): twins by 180° about the boundary's normal", "The resistance of the (11-22)[1-100] symmetric tilt boundary in hcp conductors"], "method": "Landauer transmission at zero bias between two semi-infinite perfect crystals, from plane-wave PAW DFT in our DFT code, in r²SCAN, PBEsol and LAK (the meta-GGA of Lebeda, Aschebrock and Kümmel), all on one structure. The junction's potential comes from a slab of 86 atoms, with about 15 Å or more of each crystal, k-points that span 38 Å or more, a Gaussian smearing of 0.1 eV and no search for lower electronic states. The program then solved that slab again with Fermi–Dirac occupations at 300 K, on k-points that it chose for an error of 1% in the resistance (120 inequivalent ones in r²SCAN, where the table of runs counts the first run's). Each crystal's potential comes from a bulk run of its own. The plane waves fade out smoothly around 450 eV in r²SCAN, 360 eV in PBEsol and 570 eV in LAK. The conductance per area, G, is averaged over the electrons' energies at 300 K, with the atoms at rest, and is summed over 554 inequivalent k-points in r²SCAN, which the program refined. With G₁ and G₂ the perfect crystals' ballistic conductances, the specific resistance is 1/G − (1/G₁ + 1/G₂)/2, a formula that takes the arriving electrons' directions to be randomised. 1 fΩ m² is 10⁻¹⁵ Ω m².", "structure_found_by": "The clean boundary is flat, ordered and at 0 K. 2,347 trials on interatomic potentials, ranked by the learned potential PET-MAD, proposed its forms. r²SCAN relaxed the best in a periodic bicrystal, whose boundaries are about 13 Å apart, and this is the lowest that ended soundly, or the simplest that ties with it. It was then set between two perfect crystals at r²SCAN's lattice, which were held at the offset of that bicrystal's grains, and r²SCAN relaxed the 20 Å between them again, in a slab with about 7 Å or more of each.", "tests": "On 15 ordered grain boundaries in 11 conductors, 25 Å of each crystal in the slab changed the resistance by at most 0.5%. Relaxing a region about 10 Å thicker around each of those boundaries changed its resistance by at most 2%. As a second code, SIESTA with TBtrans repeated 200 of our smaller ordered boundaries in PBEsol, on the same structures and by the same formula. Of those, 95 had a guest, and 183 were drawn at random. It gave no result on 2 more. Our DFT code's whole resistance differed from SIESTA's by a median 1.3%, and by at most 20%.", "lab_check": "This method missed its lab check. As a share of what measured polycrystals show for each boundary crossed, which is itself uncertain by up to twofold, the median resistance of clean coincidence boundaries was about 90% in Al, 20% in Cu and 20% in Ni. Against less certain measurements it was about 50% in Au and 80% in Mo. Aluminium's coherent twin resisted 9 times as much as in its one measurement, in each of two programs. Earlier studies by this method missed too, as real boundaries in bulk metals resisted more than the calculated ones.", "results": {"r²SCAN": {"specific_resistance_fOhm_m2": 0.392, "conductance_per_fOhm_m2": 1.013, "perfect_crystal's_ballistic_conductance_per_fOhm_m2": 1.68, "percent_of_channels_reflected": 39.7, "program's_estimate_of_the_k_sum's_error_in_the_conductance_percent": 0.7}, "PBEsol": {"specific_resistance_fOhm_m2": 0.393, "conductance_per_fOhm_m2": 1.009, "perfect_crystal's_ballistic_conductance_per_fOhm_m2": 1.67, "percent_of_channels_reflected": 39.6, "program's_estimate_of_the_k_sum's_error_in_the_conductance_percent": 0.8}, "LAK": {"specific_resistance_fOhm_m2": 0.393, "conductance_per_fOhm_m2": 1.013, "perfect_crystal's_ballistic_conductance_per_fOhm_m2": 1.68, "percent_of_channels_reflected": 39.8, "program's_estimate_of_the_k_sum's_error_in_the_conductance_percent": 0.7}}, "range_across_methods_as_percent_of_their_mean": 0.4, "resistivity_that_one_such_boundary_across_a_line_every_10_nm_would_add_uOhm_cm": {"r²SCAN": 3.92, "PBEsol": 3.93, "LAK": 3.93}, "copper_calculated_likewise": {"boundary": "Σ5 (210)[001] symmetric tilt boundary", "specific_resistance_fOhm_m2": {"r²SCAN": 0.142, "PBEsol": 0.14, "LAK": 0.146}, "this_boundary's_over_that": {"r²SCAN": 2.8, "PBEsol": 2.8, "LAK": 2.7}}, "the_boundary": {"about": "In r²SCAN, for the clean boundary in the periodic bicrystal. A bond joins atoms within 3.24 Å. An atom is disturbed if its neighbours lie, as a root mean square, over a tenth of the shortest bond from their places in either grain.", "lattice_constants_A": [2.704, 2.704, 4.262], "energy_J_m2": 0.768, "excess_volume_A3_per_A2": 0.13, "repeat's_area_A2": 23.6, "the_boundary's_plane_is": "a mirror", "disturbed_atoms_per_nm2": 25.4, "net_bonds_missing_per_nm2": 8.5, "shortest_distances_A": {"bicrystal": {"Ru–Ru": 2.5}, "bulk": {"Ru–Ru": 2.64}}}, "its_electrons": {"method": "r²SCAN", "percent_reflected_at_0.15_eV_below_the_Fermi_level_at_it_and_0.15_eV_above": [39, 40, 40], "least_and_most_Bader_charge_e": {"between_the_crystals": {"Ru": [-0.01, 0.01]}, "in_the_lower_crystal": {"Ru": 0.0}}}, "structure": {"repeat_in_the_plane_A": [[4.6836, 0.0, 0.0], [0.0, 5.0477, 0.0]], "lower_crystal": {"fills_the_heights_below_A": 2.92, "vectors_A": [[4.6836, 0.0, 0.0], [0.0, 5.0477, 0.0], [-2.3418, 0.7243, 1.1417]], "atoms_A": [["Ru", 3.903, 3.424, 5.774], ["Ru", 5.464, 1.624, 6.916]]}, "atoms_between_A": [["Ru", 3.124, 4.502, 3.489], ["Ru", 3.902, 1.978, 3.489], ["Ru", 0.78, 0.181, 4.633], ["Ru", 1.562, 2.705, 4.633], ["Ru", 3.125, 0.905, 5.777], ["Ru", 3.901, 3.429, 5.777], ["Ru", 0.779, 1.621, 6.908], ["Ru", 1.563, 4.145, 6.908], ["Ru", 3.124, 2.357, 8.065], ["Ru", 3.902, 4.88, 8.065], ["Ru", 0.778, 3.079, 9.183], ["Ru", 1.564, 0.555, 9.183], ["Ru", 3.922, 1.275, 10.366], ["Ru", 3.103, 3.799, 10.366], ["Ru", 1.574, 1.986, 11.441], ["Ru", 0.768, 4.51, 11.441], ["Ru", 3.921, 2.718, 12.69], ["Ru", 3.105, 0.194, 12.69], ["Ru", 1.574, 1.986, 13.94], ["Ru", 0.768, 4.51, 13.94], ["Ru", 3.103, 3.799, 15.015], ["Ru", 3.922, 1.275, 15.015], ["Ru", 0.778, 3.079, 16.198], ["Ru", 1.564, 0.555, 16.198], ["Ru", 3.124, 2.357, 17.316], ["Ru", 3.902, 4.88, 17.316], ["Ru", 0.779, 1.621, 18.473], ["Ru", 1.563, 4.145, 18.473], ["Ru", 3.901, 3.429, 19.604], ["Ru", 3.125, 0.905, 19.604], ["Ru", 1.562, 2.705, 20.748], ["Ru", 0.78, 0.181, 20.748], ["Ru", 3.902, 1.978, 21.892], ["Ru", 3.124, 4.502, 21.892]], "upper_crystal": {"fills_the_heights_above_A": 22.461, "vectors_A": [[-4.6836, 0.0, 0.0], [0.0, -5.0477, 0.0], [2.3418, -0.7243, 1.1417]], "atoms_A": [["Ru", 0.781, 1.624, 18.465], ["Ru", -0.781, 3.424, 19.607]]}}, "run_times": ["r²SCAN relaxation between two leads, in our DFT code (58 atoms): 11 s on one H200.", "r²SCAN transmission in our DFT code (86 atoms): 117 s on one H200.", "PBEsol transmission in our DFT code (86 atoms): 87 s on one H200.", "LAK transmission in our DFT code (86 atoms): 163 s on one H200."]}